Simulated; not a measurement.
{"formula": "Na3MnIn3Cl8", "space_group": "R-3m", "property": "relaxed structure and formation energy", "method": {"name": "r²SCAN+U+rVV10 (U = 1.7 eV on Mn)", "program": "dft", "known_error": "On oxides and halides with a U in our tests, it missed measured formation enthalpies by 0.03 eV per atom and volumes by 2% on average. Its competing phases and elements may have used any of our builds. Put on one zero, their energies agreed within 0.13 meV per atom in nine of ten, but about one magnetic run in fifty ended in another state."}, "notes": ["A learned potential took the relaxation's first steps, and DFT finished it. No distortion of lower symmetry was looked for, except any that an order of spins or orbitals brings, so the crystal may be unstable against one.", "The hull is built from a list of measured and predicted phases of these elements, in the same method. Most of those were relaxed by a learned potential and then loosely by DFT, which in a few left the potential's cell as it was.", "The energies of the metals with a U, and of O₂, F₂ and Cl₂, each have a shift that is fitted to measured formation enthalpies.", "A label such as Cl1 counts that element's sites, in the structure's order.", "The formation energy is relative to bcc Na, Mn's fitted energy, fcc In and Cl₂'s fitted energy.", "Our list of phases has no other structure of this formula, so none was compared.", "Its gap is called direct or indirect in the zone of the magnetic cell, which is twice as large as the crystal's primitive cell and folds its bands.", "In our tests on five chlorides and bromides, the gap in r²SCAN with a U was up to 1.5 eV too narrow.", "r²SCAN+U+rVV10 can choose the wrong magnetic order, or give one to a crystal that really has none."], "caution": "Some of these results are doubtful; see the notes after them.", "values": {"formation_energy_eV_per_atom": -1.498, "energy_above_hull_meV_per_atom": 51, "band_gap_eV": 2.55, "gap_is_direct": false, "least_direct_gap_eV": 2.6, "density_g_per_cm3": 3.1, "volume_Å3_per_atom": 26.89, "magnetic_order": "antiferromagnetic", "kind_of_order_is_decided_in_this_method": false, "net_moment_μB_per_formula_unit": 0.0, "dimensions_of_bonding": 3, "is_polar": false, "nearest_neighbours_Å": {"Mn–Cl": 2.57, "Na–Cl": 2.76, "In–Cl": 3.15}, "neighbours": {"Na": "6 Cl (2 at 2.76 and 4 at 2.79 Å) [NaCl₆ octahedron, angles 80 to 100°]", "Mn": "6 Cl at 2.57 Å [MnCl₆ octahedron]", "In": "6 Cl at 3.15 Å", "Cl1": "3 Na at 2.76 Å and 3 In at 3.15 Å", "Cl2": "1 Mn at 2.57 Å, 2 Na at 2.79 Å and 2 In at 3.15 Å"}, "shortest_distances_of_other_pairs_Å": {"Na–Na": 3.96, "Na–Mn": 3.96, "In–In": 3.96}, "lowest_mixture_of_other_formulas": [{"formula": "NaCl", "space_group": "Fm-3m", "share_of_atoms": 0.4, "formation_energy_eV_per_atom": -2.091, "structure_is_from": "the Materials Project"}, {"formula": "MnInCl3", "space_group": "Pnma", "share_of_atoms": 0.333, "formation_energy_eV_per_atom": -1.373, "structure_is_by_analogy": true}, {"formula": "In7Cl9", "space_group": "Pa-3", "share_of_atoms": 0.237, "formation_energy_eV_per_atom": -1.074, "structure_is_from": "the Materials Project"}, {"formula": "In", "share_of_atoms": 0.03}], "energy_above_that_mixture_meV_per_atom": 51}, "structure": {"cell": {"a": 7.92, "c": 22.274}, "sites": [["Na", "9d", 0.5, 0, 0.5], ["Mn", "3b", 0, 0, 0.5], ["In", "9e", 0.5, 0, 0], ["Cl", "6c", 0, 0, 0.2359], ["Cl", "18h", 0.154, 0.846, 0.5655]], "relaxed_in": "r²SCAN+U+rVV10 (U = 1.7 eV on Mn)", "before_relaxation": {"source": "a calculated one from the Alexandria database", "space_group": "R-3m", "cell": {"a": 8.174, "c": 22.282}, "sites": [["Na", "9d", 0.5, 0, 0.5], ["Mn", "3b", 0, 0, 0.5], ["In", "9e", 0.5, 0, 0], ["Cl", "6c", 0, 0, 0.2366], ["Cl", "18h", 0.1503, 0.8497, 0.5651]]}}, "notes_on_the_results": {"notes": ["Through its 6 Cl, Na shares edges with 4 Na, 2 Mn and 4 In, and corners with 6 In. Through its 6 Cl, Mn shares edges with 6 Na and 6 In. Through its 6 Cl, In shares edges with 4 Na, 2 Mn and 4 In, and corners with 6 Na.", "The magnetic order is undecided, since the lowest states are too close to rank with confidence. The spins lie 7.9 Å or more apart and hardly couple, so they would be paramagnetic at all but the lowest temperatures.", "Occupations of the d shells' natural orbitals, out of 1 for each spin, with U = 1.7 eV on Mn: Mn, majority 1.00 × 3, 0.99 × 2 and minority 0.09 × 2, 0.02 × 3."]}, "run_times": {"relaxation_and_ground_state": ["The learned potential PET-OMat, first guess at the structure, which DFT may not use (15 atoms): 8 s on 4 vCPUs (AMD EPYC).", "r²SCAN+U+rVV10 single point, 3 runs (15 atoms, spin-polarised): from 17 s (25 k-points) to 22 s (32 k-points, light settings) on 4 vCPUs (Intel Xeon), summing to 56 s.", "r²SCAN+U+rVV10 single point, 3 runs (30 atoms, spin-polarised, light settings): from 8 s to 17 s (both of those: 16 k-points) on 16 vCPUs (Intel Xeon), summing to 35 s.", "r²SCAN+U+rVV10 relaxation, 4 runs (spin-polarised): from 10 s (15 atoms, 128 k-points, 2 steps) to 40 s (30 atoms, 64 k-points, 2 steps) on 16 vCPUs, summing to 89 s.", "r²SCAN+U+rVV10 single point with band energies, 2 runs (30 atoms, 64 k-points, spin-polarised): 79 s (bands at 34 k-points) and 90 s (bands at 58 k-points) on 16 vCPUs (Intel Xeon).", "Together these used 82 vCPU-minutes."]}}